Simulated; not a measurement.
{"material": "amorphous Si₈₄Sr₁₆ oxynitride with 73% N", "nominal_atomic_percent": {"N": 41.91, "O": 15.5, "Si": 35.78, "Sr": 6.81}, "how_its_cells_were_made": "The learned potential PET-MAD-S 1.6 cooled 6 melts of about 101 atoms (starting temperature 3600 to 4100 K) at 79 to 90 K/ps, with its pressure corrected to DFT's, to 45% of their starting temperature, and then to 300 K in a few ps. VASP, in r²SCAN+rVV10 without spin, then relaxed each glass's atoms and volume at 0 K. Springs kept the hot anions from pairing. So fast a quench leaves more disorder than a real glass has, and the composition may really crystallise or unmix.", "cell": "Number 5 of 6. One cell's values scatter about the glass's.", "atoms_in_the_cell": {"N": 44, "O": 15, "Si": 37, "Sr": 7}, "structure": {"method": "A learned potential's quench, last relaxed in r²SCAN+rVV10 by our DFT code.", "cubic_cell_side_angstrom": 10.985, "positions_angstrom": {"N": [[6.53, 10.45, 3.17], [2.99, 8.67, 7.38], [5.46, 5.76, 1.33], [1.01, 1.44, 6.67], [3.7, 1.81, 5.5], [8.55, 2.94, 6.87], [10.87, 2.63, 9.01], [9.66, 0.16, 5.37], [7.68, 5.89, 0.09], [1.25, 7.81, 5.21], [5.01, 6.76, 8.23], [3.47, 9.65, 9.86], [5.91, 0.21, 5.38], [3.88, 0.47, 3.24], [9.3, 10.37, 9.2], [6.94, 8.24, 1.89], [1.13, 2.38, 0.74], [2.81, 4.64, 0.62], [0.74, 8.81, 9.95], [4.81, 10.08, 1.1], [5.72, 7.99, 10.55], [1.77, 10.46, 5.4], [0.22, 9.66, 7.24], [3.84, 1.78, 0.69], [3.38, 7.6, 0.97], [1.13, 0.3, 9.47], [10.22, 0.83, 0.36], [5.72, 9.5, 8.19], [5.78, 2.36, 3.59], [0.32, 6.63, 7.54], [1.61, 4.88, 5.02], [9.4, 5.43, 5.88], [8.18, 1.75, 3.65], [10.26, 6.82, 10.15], [2.93, 3.15, 2.94], [4.18, 4.35, 5.02], [7.49, 10.79, 0.52], [10.92, 0.66, 3.08], [9.23, 4.92, 8.7], [7.52, 7.05, 8.54], [2.86, 5.99, 6.83], [7.83, 4.38, 4.36], [3.74, 0.32, 7.43], [1.94, 10.66, 1.13]], "O": [[6.7, 6.26, 6.01], [7.39, 3.73, 1.74], [7.92, 2.58, 9.15], [2.34, 6.75, 9.26], [6.32, 4.43, 7.83], [4.36, 8.9, 4.27], [8.12, 7.28, 4.22], [10.97, 4.01, 7.03], [5.9, 1.92, 7.53], [2.46, 3.46, 7.53], [3.16, 5.94, 2.93], [10.22, 2.89, 4.64], [9.6, 9.22, 0.68], [0.26, 7.49, 1.63], [5.88, 3.69, 10.51]], "Si": [[9.81, 1.34, 4.12], [7.09, 2.99, 7.74], [4.93, 1.09, 6.46], [3.68, 5.98, 1.31], [2.77, 2.99, 1.19], [1.95, 10.14, 10.44], [6.74, 0.94, 3.97], [4.28, 8.74, 0.15], [10.91, 10.12, 8.85], [0.51, 0.86, 1.57], [2.54, 0.78, 6.21], [8.63, 6.2, 9.68], [2.95, 4.45, 6.16], [4.07, 2.15, 3.82], [3.65, 0.32, 1.52], [6.52, 9.86, 1.54], [0.74, 7.17, 9.1], [4.04, 9.81, 8.21], [6.57, 4.6, 0.63], [2.93, 4.6, 3.88], [0.18, 0.01, 6.08], [9.02, 10.63, 10.88], [1.41, 6.35, 5.94], [9.32, 3.21, 8.49], [10.67, 8.11, 0.27], [0.91, 2.82, 7.59], [4.99, 10.32, 4.02], [6.54, 7.1, 0.77], [6.42, 6.04, 7.58], [9.1, 3.75, 5.42], [3.35, 7.1, 7.92], [1.64, 9.01, 6.32], [0.35, 1.61, 10.31], [6.06, 8.04, 8.93], [10.18, 5.43, 7.36], [8.05, 5.96, 5.05], [7.24, 3.2, 3.28]], "Sr": [[5.86, 1.19, 10.32], [8.01, 10.01, 7.05], [0.31, 5.04, 1.29], [3.95, 4.42, 9.4], [9.08, 9.13, 3.15], [5.5, 6.91, 3.83], [2.15, 8.73, 3.04]]}}, "density": {"method": "The volume that VASP's r²SCAN+rVV10 gave after the learned potential's quench.", "known_error": "It was 4% from the measured density (root mean square) in 45 oxide glasses and dense films.", "g_per_cm3": 3.14}, "thermal_conductivity": {"method": "Calculated by the harmonic theory of Allen and Feldman, in r²SCAN+rVV10 without spin, by our plane-wave PAW DFT code. That relaxed the cell's atoms again at its volume, to 0.003 eV/Å, and found its force constants by perturbation theory, at 500 eV and Γ. They were interpolated to 4×4×4 wavevectors, with the long-ranged forces of the Born charges. A mode's diffusivity sums its couplings to the others by the heat flux, and we gave that sum's delta function a Gaussian's standard deviation of 1.6 meV, which is four spacings of the lower half of the modes. The modes have Bose–Einstein statistics, and the structure is frozen at every temperature. Anharmonicity, the long free paths of sound waves, any electrons' heat and a film's interfaces are left out.", "known_error": "It usually reads low, and it failed its check on films. For about 55 bulk oxide glasses at room temperature, it gave a median 0.8 of the measured value, and 0.65 to 1.1 for eight in ten. About a quarter of those were measured as diffusivities, which we multiplied by our own heat capacities. For 19 oxide and nitride films the median was 0.8 too, but that range was 0.5 to 1.6, and it predicted the changes between one laboratory's films no better than assuming none. In–Zn and In–Ga–Zn oxides read 0.45 to 0.75, and no oxide of Hf or Zr could be checked. Other temperatures are nearly unchecked, and the cold values can be much lower still, as Si₃N₄'s was at 100 K.", "at_300_k_w_per_m_k": 0.912, "along_x_y_and_z_at_300_k_w_per_m_k": [0.915, 0.986, 0.837], "by_temperature_w_per_m_k": {"100 K": 0.368, "150 K": 0.561, "200 K": 0.711, "250 K": 0.825, "300 K": 0.912, "400 K": 1.03, "500 K": 1.11, "600 K": 1.15}}, "dielectric_response": {"method": "Perturbation theory in r²SCAN+rVV10 by our DFT code, on a shifted 2×2×2 mesh, with the ions' part from the harmonic modes at Γ. One soft mode can dominate that part in a cell.", "known_error": "These weren't themselves checked against measurements. In 356 oxide cells both constants were a median 2% above those of a method in VASP, whose static constant erred by about 25% against measured oxides. That one was 1.6 to 1.8 times too high for five of nine films with much La or Zr, and only 0.4 to 0.6 of the four highest measured constants, those of Nb₂O₅, SrTa₂O₆, LaLuO₃ and a bismuth borate.", "electronic_dielectric_constant": 3.53, "static_dielectric_constant": 9.69, "mean_born_charges_e": {"N": -2.32, "O": -1.97, "Si": 3.08, "Sr": 2.56}}, "run_times": ["r²SCAN+rVV10 relaxation, perturbation theory with a field and Allen–Feldman sums in our DFT code (103 atoms): 444 s on 16 vCPUs (AMD EPYC)."]}